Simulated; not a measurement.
{"formula": "CdZn3Se4", "space_group": "P-43m", "property": "surface energy and band edges", "of": {"face": "(2 1 0)", "terminations": ["Cd (out of CdZn), with Se at 0.68 Å, half a plane of Zn at 1.29 Å and Se at 1.91 Å beneath it as cut", "half a plane of Zn, with Se at 0.74 Å, Zn (out of CdZn) at 1.29 Å and Se at 1.85 Å beneath it as cut"]}, "method": {"name": "r²SCAN on a slab, with HSE06 for the band edges that are marked so", "program": "dft", "known_error": "In our tests on ten faces, ionisation energies were on average 0.4 eV off in HSE06 and 0.8 in r²SCAN, and up to 1.1 and 1.7 too low (MgO), and seven faces' affinities 0.3 and 0.4 eV off on average, and up to 0.9 and 1.2; the surface energy is untested."}, "notes": ["The cut isn't flat, but goes round some atoms.", "The cut breaks 6.7 Zn–Se (2.47 Å) and 4.0 Cd–Se (2.62 Å) bonds per nm², for the two new faces together.", "The slab's two sides differ, so its energy and stress are their means, and any pair of numbers is in the order of the terminations.", "The slab is bare and stoichiometric. A learned potential (PET-OMat) chose its cut and starting positions, from which r²SCAN relaxed it, with its middle held. A reconstruction may have been missed.", "The remaining notes are on the crystal's structure and ground state.", "The gap in r²SCAN is typically 20 to 30% too narrow, by our tests."], "caution": "Some of these results are doubtful; see the notes after them.", "structure": {"cell": {"a": 5.783}, "sites": [["Cd", "1a", 0, 0, 0], ["Zn", "3c", 0, 0.5, 0.5], ["Se", "4e", 0.2615, 0.2615, 0.2615]], "relaxed_in": "r²SCAN", "starting_structure": "a calculated one from the Materials Project", "slab": {"atoms": 48, "thickness_A": 15.5, "surface_cell": {"a": 5.78, "b": 12.93, "gamma": 90.0}}}, "values": {"mean_surface_energy_J_per_m2": 0.5, "ionisation_energy_eV": [5.43, 5.72], "electron_affinity_eV": [3.86, 4.14], "ionisation_energy_hse06_eV": [5.74, 6.04], "electron_affinity_hse06_eV": [3.64, 3.94], "mean_tensile_surface_stress_averaged_over_directions_N_per_m": 0.1, "outer_atoms_move_out_from_slab_middle_A": [{"Cd": -1.02}, {"Zn": -1.31}]}, "ground_state": {"method": "r²SCAN", "program": "dft", "energy_above_hull_meV_per_atom": 14, "magnetic_order": "none"}, "notes_on_the_results": {"notes": ["Relaxing moves Zn atoms by up to 1.5 Å, so the values are of a face that has rearranged, and may no longer end as it was cut.", "The remaining notes are on the crystal's structure and ground state.", "Learned potentials relaxed some other structures of this formula and put them higher, and DFT didn't calculate them, so one may still be lower."]}, "run_times": {"this_property": ["The learned potential PET-OMat, first guess at the structure, which DFT may not use (8 atoms): 13 s on 4 vCPUs (Intel Xeon).", "The learned potential PET-OMat, screening and relaxations of candidate slabs, 3 runs (at most 128 atoms): from 30 s (1 face) to 6.4 min (9 faces) on 16 vCPUs, summing to 8.4 min.", "r²SCAN single point, 5 runs (cell with vacuum): from 19 s (40 atoms, 12 k-points) to 44 s (48 atoms, 8 k-points) on 16 vCPUs (AMD EPYC), summing to 2.5 min.", "r²SCAN single point, 9 runs: from 5 s (8 atoms, 72 k-points) to 58 s (24 atoms, 12 k-points, cell with vacuum) on 4 vCPUs (AMD EPYC), summing to 4.0 min.", "r²SCAN relaxation in a fixed cell, 6 runs (cell with vacuum): from 12 s (24 atoms, 9 k-points, 4 steps) to 55 s (48 atoms, 6 k-points, 6 steps) on 16 vCPUs (AMD EPYC), summing to 2.7 min.", "r²SCAN single point with band energies, 3 runs (cell with vacuum): from 29 s (32 atoms, 16 k-points, bands at 20 k-points) to 2.0 min (48 atoms, 8 k-points, bands at 22 k-points) on 16 vCPUs (AMD EPYC), summing to 3.7 min.", "r²SCAN single point with band energies, 2 runs (8 atoms, bands at 1 k-point): 3 s (32 k-points) and 4 s (54 k-points) on 4 vCPUs (AMD EPYC).", "HSE06 single point (8 atoms, 54 k-points): 19 s on 16 vCPUs (Intel Xeon).", "HSE06 single point, 3 runs (cell with vacuum): from 3.8 min (24 atoms, 9 k-points) to 5.9 min (24 atoms, 6 k-points) on 16 vCPUs (AMD EPYC), summing to 15 min.", "Together these used 9.1 vCPU-hours.", "These runs were for 3 cuts of its faces together."]}}